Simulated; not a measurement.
{"formula": "NiSe2", "space_group": "Pa-3", "property": "relaxed structure and ground state", "method": {"name": "r²SCAN+D3", "program": "dft", "in_general": "The crystal is relaxed with density functional theory in a plane-wave PAW code, using r²SCAN+D3, with spin. That is r²SCAN, a meta-GGA functional, with the D3(BJ) correction for dispersion forces. DFT starts from a learned potential's guess (PET-MAD or PET-OMat) where that lies near the starting structure, and from the starting structure too where the guess goes far. A few collinear magnetic orders are tried wherever a moment survives, and the relaxation keeps the starting symmetry unless such an order lowers it. All this is at 0 K, for perfectly ordered crystals, without zero-point energy, spin–orbit coupling or a Hubbard U. D3 adds an attraction between pairs of atoms, whose strength goes by their elements and their numbers of neighbours. It is used with Becke–Johnson damping and without its three-body term. D4 has one, but its pair terms differ too, since they depend on charges and have other fitted numbers. In the binding between layers, chains or molecules, that difference outweighed the triples in about half of 38 crystals that we compared. For some elements the pairs' strength can change abruptly with the number of neighbours, which put steps of up to 75 meV per atom in the energies of their measured crystals as we scaled the cells. Such steps turned up with Cr, Mn, Fe, Co, Ni, Ge, Mo, Tc, Ru, Pd, In, Sn, W, Re, Tl and Pb, though seldom with some of them.", "caveats": ["In our tests, without D3, r²SCAN made most magnetic metals' net moments too large, a few by over half. A weak moment can be several times too large, and even a large one may not be real.", "The ground state's runs didn't search the filling of the open d or f shell, so a state of lower energy, perhaps with a gap, may have been missed."]}, "notes": ["In our tests, without D3, r²SCAN made most magnetic metals' net moments too large, a few by over half. A weak moment can be several times too large, and even a large one may not be real.", "The dispersion term of r²SCAN+D3 can change abruptly with an atom's number of neighbours. As we scaled measured crystals' cells, this put steps of up to 15 meV per atom in the energies of some with Ni. We didn't check this crystal or its elements' references for such a step. One could make its cell and energy wrong."], "values": {"volume_Å3_per_atom": 17.84, "density_g_per_cm3": 6.72, "formation_energy_eV_per_atom": -0.348, "band_gap_eV": 0.0, "magnetic_order": "antiferromagnetic", "net_spin_moment_μB_per_formula_unit": 0.0, "largest_atomic_spin_moment_μB": 1.18}, "structure": {"cell": {"a": 5.982}, "sites": [["Ni", "4a", 0, 0, 0], ["Se", "8c", 0.3848, 0.3848, 0.3848]], "relaxed_in": "r²SCAN+D3", "starting_structure": "a measured one from the Crystallography Open Database", "before_relaxation": {"space_group": "Pa-3", "cell": {"a": 5.961}, "sites": [["Ni", "4a", 0, 0, 0], ["Se", "8c", 0.38, 0.38, 0.38]]}}, "measured": ["Measured at an unlisted temperature: a = 5.961 Å (Adachi et al., Journal of the Physical Society of Japan 26, 631, 1969; COD 1537617). The relaxed volume is 1.1% larger. In the measured cell, the relaxed fractional coordinates put every atom within 0.05 Å of its measured place. One Se atom's nearest Se in the measured crystal lies at 2.48 Å, and in the relaxed one those two lie 2.39 Å apart. Either the calculation or the measurement may be at fault, since published coordinates are often much less sure than the cell."], "notes_on_the_results": {"notes": ["Relaxed NiSe₂: space group Pa-3, 12 atoms in the primitive cell, 17.84 Å³ per atom, 6.72 g/cm³", "Neighbours: Ni has 6 Se at 2.50 Å [NiSe₆ octahedron, angles 86 to 94°]. Se has 1 Se at 2.39 Å and 3 Ni at 2.50 Å.", "Formation energy: −0.348 eV per atom, from ferromagnetic fcc Ni (space group Fm-3m) and trigonal Se (space group P3_121).", "Magnetism: antiferromagnetic, with no net moment. Spins are opposed in 2/3 of the Ni–Ni pairs at 4.23 Å and in none at 5.98 Å. The spins form alternating (100) layers, 3.0 Å apart. The moments within atomic spheres, whose radii are about 0.4 of each atom's shortest bond and so grow with it, are Ni ±1.18, Se ±0.05 μB.", "This is the lowest state found from eight collinear starts. On the structure relaxed from parallel spins, rougher runs with fewer k-points give the states these energies in meV per Ni, by the share of Ni–Ni pairs that are opposed: this order (2/3 at 4.24 Å and none at 6.00 Å), −123; 2/3 at 4.24 Å and 1/3 at 6.00 Å, −122; half at 4.24 Å and all at 6.00 Å, −104; half at 4.24 Å and 2/3 at 6.00 Å, −104; parallel, 0. With each relaxed and with the full k-points, this state lies 126 meV per Ni below parallel spins. The list leaves out further states, from −89 up.", "This order strains the crystal by up to 0.4%, which is averaged out in the structure above.", "Band gap (r²SCAN+D3): none, as the valence and conduction bands overlap, by at least 0.21 eV. The density of states at the Fermi level, averaged over about 0.1 eV, is 0.18 per eV per atom."]}, "run_times": {"this_calculation": ["r²SCAN+D3 single point, 5 runs (12 atoms): from 19 s (54 k-points, spin-polarised) to 2.9 min (256 k-points, spin-polarised, light settings) on 4 vCPUs, summing to 5.2 min.", "r²SCAN+D3 single point, 11 runs (spin-polarised): from 21 s (12 atoms, 432 k-points) to 2.4 min (12 atoms, 250 k-points, light settings) on 16 vCPUs, summing to 13 min.", "r²SCAN+D3 relaxation, 4 runs (spin-polarised): from 43 s (12 atoms, 250 k-points, 5 steps) to 2.9 min (12 atoms, 250 k-points, 8 steps) on 16 vCPUs, summing to 7.9 min.", "r²SCAN+D3 single point with band energies, 3 runs (12 atoms, 432 k-points, spin-polarised): from 63 s (bands at 50 k-points) to 77 s (bands at 329 k-points) on 16 vCPUs (AMD EPYC), summing to 3.5 min.", "s-dftd3, D3 dispersion energies at several volumes (12 atoms): 1 s on 4 vCPUs (AMD EPYC).", "Together these used 6.9 vCPU-hours."]}}